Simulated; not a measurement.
{"formula": "Ca2Ni9Ga", "space_group": "Cmmm", "property": "orbital make-up of the electronic states", "method": {"name": "r²SCAN, with Löwdin's projections of the states", "program": "our DFT code", "known_error": "In our tests on 61 crystals, our DFT code and VASP agreed within 0.05 eV on a centre and 1 point on a share nine times in ten, but another choice of orbitals often changes a share by 10 to 60% of itself, and typically moves a centre by 0.1 eV, or by 0.3 for an early metal's d and 0.7 for a metal's p."}, "notes": ["Our DFT code projects the states on free atoms' orbitals, made orthogonal by Löwdin's method, and our own script averages over energy, so counts and shares are approximate.", "A shell's centre is the mean energy of the middle 80% of its filled states, over all its element's atoms, and its marks are the means around their 10% and 90% points. Its count includes its share of the bonds, so a formally empty shell has one too.", "Energies are from the Fermi level, and states are counted down to −12 eV, or −17 for Ga 4s and Ga 4p. A shell may have gaps between its marks, so its centre is a mean and needn't be a level. Weight in a distant band can pull a mark far out, and the centre too.", "Densities of states are of both spins, and are converged to about 5%, except beside narrow peaks and in dips. Those at the Fermi level are averaged over about 0.1 eV, so beside a steep edge they take in its tail.", "The rest of the states lies in shells that aren't named, such as most elements' outer s, or in no orbital, as between the atoms. Most metals' empty p shells aren't projected on, so their neighbours' counts and shares take in part of that weight.", "The empty d shell of Ca is projected on for the shares, and not for the counts.", "The d shell of Ca is wide enough to take in part of the neighbours' states, so its weight at the Fermi level can be too high.", "The remaining notes are on the crystal's structure and ground state.", "r²SCAN can give a metal moments that are too large, or that the real one lacks, and can choose the wrong order."], "caution": "The crystal's structure or ground state is in some doubt; see the notes after the results.", "structure": {"cell": {"a": 4.897, "b": 8.52, "c": 7.842}, "sites": [["Ca", "4k", 0, 0, 0.2378], ["Ni", "2b", 0.5, 0, 0], ["Ni", "4e", 0.25, 0.25, 0], ["Ni", "4f", 0.25, 0.25, 0.5], ["Ni", "8n", 0, 0.3294, 0.2481], ["Ga", "2c", 0.5, 0, 0.5]], "relaxed_in": "r²SCAN", "starting_structure": "a calculated one, made by putting other elements into a structure from the Materials Project or the Crystallography Open Database and relaxing it with the learned potential PET-OMat"}, "values": {"filled_shells": {"Ni 3d": {"electrons_per_atom": 8.9, "centre_eV": -1.81, "lower_mark_eV": -3.4, "upper_mark_eV": -0.5}, "Ga 4s": {"electrons_per_atom": 1.4, "centre_eV": -7.23, "lower_mark_eV": -8.7, "upper_mark_eV": -2.7}, "Ga 4p": {"electrons_per_atom": 2.7, "centre_eV": -3.47, "lower_mark_eV": -5.7, "upper_mark_eV": -1.1}}, "states_at_the_fermi_level_per_eV_per_atom": 0.73, "mean_states_per_eV_per_atom_in_ranges_from_the_fermi_level": {"−1.5 to 0 eV": 1.99, "−0.3 to 0 eV": 1.02, "0 to 0.3 eV": 0.68, "0 to 1.5 eV": 0.52}, "shares_at_the_fermi_level_percent": {"Ni 3d": 82, "Ca 3d": 3, "Ga 4p": 3, "Ga 4s": 1, "the rest": 11}, "states_at_the_fermi_level_per_eV_per_atom_of_its_element": {"Ca 3d": 0.14, "Ni 3d": 0.8, "Ga 4s": 0.055, "Ga 4p": 0.27}}, "ground_state": {"method": "r²SCAN", "program": "our DFT code", "energy_above_hull_meV_per_atom": 7, "magnetic_order": "ferromagnetic", "kind_of_order_is_decided_in_this_method": false}, "notes_on_the_results": {"notes": ["Within 1.5 eV of the Fermi level the density of states, per eV and atom and averaged over about 0.1 eV, is highest (2.83) at −0.75 eV. Within 1.5 eV of the Fermi level it is lowest (0.39) at +0.80 eV.", "The remaining notes are on the crystal's structure and ground state.", "The magnetic order is undecided, since the lowest states are too close to rank with confidence."]}, "run_times": {"this_property": ["Our DFT code, r²SCAN single point with density of states, 2 runs (12 atoms, 405 k-points, 2,304-point k-mesh for the density of states, spin-polarised): 84 s to 1.9 min each on 16 vCPUs (AMD EPYC).", "Of these, the runs added for the analysis of the shells (methods run: r²SCAN) used 30 vCPU-minutes.", "Of these, the runs added for the analysis of the Fermi level (methods run: r²SCAN) used 22 vCPU-minutes.", "A calculation may also rest on runs that weren't added for it."]}}